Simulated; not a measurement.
{"formula": "Sn6AsSe3S2", "space_group": "C2/m", "property": "plasma frequency and Fermi velocity", "method": {"name": "r²SCAN+rVV10", "program": "The DFT code and BoltzTraP2 26.3.1", "known_error": "In our tests on 28 metals, its plasma frequencies missed the measured ones by 13% in the median and were mostly too high, most of all in the magnets Fe and FeSn, at 1.7 and 2.6 times the measured."}, "notes": ["BoltzTraP2 interpolated the bands from 595 irreducible k-points. The sums over the Fermi surface are at 300 K, without spin–orbit coupling. The plasma frequency is Drude's, unscreened. All electrons are taken to have one mean free path λ, which isn't calculated. Correlations that make electrons heavier are left out."], "structure": {"cell": {"a": 7.167, "b": 12.455, "c": 7.185, "beta": 109.31}, "sites": [["Sn", "4i", 0.248, 0, 0.7562], ["Sn", "8j", 0.2443, 0.1651, 0.2374], ["As", "2a", 0, 0, 0], ["Se", "2d", 0, 0.5, 0.5], ["Se", "4h", 0, 0.1614, 0.5], ["S", "4g", 0, 0.3303, 0]], "relaxed_in": "r²SCAN+rVV10", "starting_structure": "a calculated one from the Alexandria database"}, "values": {"plasma_frequency_eV": 3.63, "rms_fermi_velocity_1e5_m_per_s": 6.86, "resistivity_times_mean_free_path_1e-16_ohm_m2": 27.0, "lowest_plasma_frequency_eV": 3.37, "highest_plasma_frequency_eV": 3.88, "resistivity_times_mean_free_path_along_best_axis_1e-16_ohm_m2": 23.6, "resistivity_times_mean_free_path_along_worst_axis_1e-16_ohm_m2": 31.5}, "ground_state": {"method": "r²SCAN+rVV10", "program": "dft", "energy_above_hull_meV_per_atom": 69, "magnetic_order": "none"}, "notes_on_the_results": {"notes": ["The plasma frequency is 3.88 eV along [10−1], 3.61 along [101] and 3.37 along b, with a root mean square of 3.63. On their own k-mesh, these sums have 0.27 states per eV and atom at the Fermi level.", "The resistivity times λ is 23.6 × 10⁻¹⁶ Ω m² at 5° from [10−1], 26.9 at 5° from [101] and 31.5 along b, with a harmonic mean of 27.0."]}, "run_times": {"this_property": ["r²SCAN+rVV10 single point with band energies, 5 runs (12 atoms, 180 k-points): from 16 s (bands at 88 k-points) to 32 s (bands at 595 k-points) on 16 vCPUs (AMD EPYC), summing to 2.0 min.", "BoltzTraP2, band interpolation and Boltzmann transport, 3 runs (12 atoms): from 3 s (3 bands, 88 irreducible k-points) to 6 s (4 bands, 595 irreducible k-points) on 4 vCPUs (AMD EPYC), summing to 13 s.", "Together these used 32 vCPU-minutes."]}}